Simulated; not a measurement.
{"formula": "Ca2VO3", "space_group": "Immm", "property": "orbital make-up of the electronic states", "method": {"name": "r²SCAN+U (U = 1 eV on V), with Löwdin's projections of the states", "program": "our DFT code", "known_error": "In our tests on eleven compounds of Cr to Ni, VASP's U, which acts on other orbitals than our DFT code's, gave the d states 1 to 9 points more of the valence edge, in one made the lowest empty state another band's, and moved the d states' centre up by up to 0.4 eV and the anion's p down by up to 0.6 in the five where those were compared, while another choice of orbitals often changes a share by 10 to 60% of itself."}, "notes": ["Our DFT code projects the states on free atoms' orbitals, made orthogonal by Löwdin's method, and our own script averages over energy, so counts and shares are approximate.", "A shell's centre is the mean energy of the middle 80% of its filled states, over all its element's atoms, and its marks are the means around their 10% and 90% points. Its count includes its share of the bonds, so a formally empty shell has one too.", "What a shell has below the lowest energy that is counted, as in the 2s bands of N, O and F, is left out, so its count can be short.", "Energies are from the valence-band top, and states are counted down to −12 eV. A shell may have gaps between its marks, so its centre is a mean and needn't be a level. Weight in a distant band can pull a mark far out, and the centre too.", "The U lowers the filled states of the shell that it acts on and raises the empty ones, so these figures depend on its size.", "The shares of the highest filled and the lowest empty state are means over any states that are degenerate with them. Those within 0.3 eV can differ, since a flatter band nearby can outweigh that state.", "The rest of the states lies in shells that aren't named, such as most elements' outer s, or in no orbital, as between the atoms. Most metals' empty p shells aren't projected on, so their neighbours' counts and shares take in part of that weight.", "The empty d shell of Ca is projected on for the shares, and not for the counts.", "The d shell of Ca is wide enough to take in part of the neighbours' states, so its weight in the filled states can be too high.", "The remaining notes are on the crystal's structure and ground state.", "In our tests on oxides, the gap in r²SCAN with a U missed measured ones by 0.5 eV on average, and was about as often too wide as too narrow.", "r²SCAN+U can choose the wrong magnetic order, or give one to a crystal that really has none."], "caution": "The crystal's structure or ground state is in some doubt; see the notes after the results.", "values": {"filled_shells": {"V 3d": {"electrons_per_atom": 3.5, "centre_eV": -1.07, "lower_mark_eV": -4.3, "upper_mark_eV": -0.1}, "O 2p": {"electrons_per_atom": 5.3, "centre_eV": -3.85, "lower_mark_eV": -4.9, "upper_mark_eV": -3.0}}, "shares_within_0.3_eV_of_the_valence_band_top_percent": {"V 3d": 83, "O 2p": 14, "Ca 3d": 2, "the rest": 1}, "shares_within_0.3_eV_of_the_conduction_band_bottom_percent": {"Ca 3d": 62, "V 3d": 31, "O 2p": 4, "the rest": 2}, "shares_of_the_highest_filled_state_percent": {"V 3d": 85, "O 2p": 14, "Ca 3d": 1, "the rest": 1}, "shares_of_the_lowest_empty_state_percent": {"Ca 3d": 65, "V 3d": 30, "O 2p": 3, "the rest": 2}}, "structure": {"cell": {"a": 3.27, "b": 4.639, "c": 9.769}, "sites": [["Ca", "4i", 0, 0, 0.3341], ["V", "2a", 0, 0, 0], ["O", "2d", 0.5, 0, 0.5], ["O", "4j", 0.5, 0, 0.1542]], "relaxed_in": "r²SCAN+U (U = 1 eV on V)", "starting_structure": "a calculated one from the Alexandria database"}, "ground_state": {"method": "r²SCAN+U", "program": "our DFT code", "energy_above_hull_meV_per_atom": 42, "magnetic_order": "antiferromagnetic"}, "notes_on_the_results": {"notes": ["The remaining notes are on the crystal's structure and ground state.", "The lowest calculated mixture of competing phases rests on the fitted energy of V, with which that metal's compounds are usually off by 0.1 eV for each of its atoms, and seldom by over 0.3. Alloys and other metal-rich compounds of V are left out in r²SCAN+U, and one of them might lower the mixture."]}, "run_times": {"this_property": ["Our DFT code, r²SCAN+U single point with density of states, 2 runs (12 atoms, 180 k-points, 1,584-point k-mesh for the density of states, spin-polarised): 46 to 48 s each on 16 vCPUs (AMD EPYC).", "Of these, the runs added for the analysis of the shells (methods run: r²SCAN+U) used 13 vCPU-minutes.", "Of these, the runs added for the analysis of the band edges (methods run: r²SCAN+U) used 12 vCPU-minutes.", "A calculation may also rest on runs that weren't added for it."]}}